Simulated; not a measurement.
{"formula": "C16H22O14P4Pr2", "space_group": "P-1", "property": "band gap under pressure", "method": {"name": "r²SCAN+rVV10, from cells of slightly less and more volume with the shape and atoms relaxed, at 0 K", "program": "our DFT code", "known_error": "In our tests of r²SCAN on nine mostly stiff crystals without moments, the gap's dE/d ln V was on average 1.0 eV from the measured one and its dE/dP 7 meV per GPa, though a soft crystal's error per GPa can be many times that; none of those tests used our PAW files with 4f in the core."}, "notes": ["With 4f held in the core, the band edges are those of the other electrons, and the real crystal may have a 4f level between them.", "The remaining notes are on the crystal's structure and ground state.", "Pr is calculated as trivalent, with its 4f electrons held in the core, so their moment and levels are left out. Its PAW file is pslibrary's, regenerated with an added f projector that was set by agreement with VASP.", "Pr's filled 4f level can really lie above the anions' bands, and narrow the gap greatly.", "The gap in r²SCAN+rVV10 is usually too narrow, unless a real 4f level lies inside it."], "values": {"gap_slope_with_pressure_meV_per_GPa": -49.9, "gap_slope_with_log_volume_eV": 1.62, "least_direct_gap_slope_with_log_volume_eV": 1.58, "hydrostatic_bulk_modulus_GPa": 32.4}, "structure": {"cell": {"a": 5.63, "b": 9.496, "c": 11.559, "alpha": 73.36, "beta": 80.06, "gamma": 77.74}, "sites": [["Pr", "2i", 0.1531, 0.1808, 0.4865], ["H", "2i", 0.1021, 0.6845, 0.1999], ["H", "2i", 0.1613, 0.7194, 0.8542], ["H", "2i", 0.1947, 0.2326, 0.838], ["H", "2i", 0.2165, 0.0363, 0.1557], ["H", "2i", 0.3338, 0.4735, 0.1227], ["H", "2i", 0.3307, 0.6943, 0.3663], ["H", "2i", 0.3502, 0.858, 0.3613], ["H", "2i", 0.3941, 0.338, 0.9625], ["H", "2i", 0.4316, 0.8862, 0.016], ["H", "2i", 0.439, 0.7611, 0.8718], ["H", "2i", 0.4783, 0.5679, 0.6705], ["C", "2i", 0.0331, 0.4209, 0.9109], ["C", "2i", 0.0705, 0.3394, 0.8145], ["C", "2i", 0.12, 0.0213, 0.0876], ["C", "2i", 0.1254, 0.9137, 0.9192], ["C", "2i", 0.1875, 0.485, 0.0687], ["C", "2i", 0.22, 0.408, 0.9801], ["C", "2i", 0.2415, 0.9366, 0.0081], ["C", "2i", 0.2595, 0.812, 0.8418], ["P", "2i", 0.1934, 0.4457, 0.6695], ["P", "2i", 0.3251, 0.874, 0.6784], ["O", "2i", 0.041, 0.5993, 0.6394], ["O", "2i", 0.0861, 0.9241, 0.6183], ["O", "2i", 0.2225, 0.3522, 0.5809], ["O", "2i", 0.234, 0.7905, 0.3731], ["O", "2i", 0.4673, 0.0054, 0.6325], ["O", "2i", 0.4612, 0.4602, 0.687], ["O", "2i", 0.4896, 0.7384, 0.6435]], "relaxed_in": "r²SCAN+rVV10", "starting_structure": "a measured one from the Crystallography Open Database"}, "ground_state": {"method": "r²SCAN+rVV10", "program": "our DFT code", "energy_above_hull_meV_per_atom": 95, "band_gap_eV": 3.92, "magnetic_order_without_4f_moments": "none"}, "notes_on_the_results": {"notes": ["With 2% less and more volume (steps of 0.02 in ln V), and the shape and atoms relaxed, the pressure changes by +0.70 and −0.60 GPa, which is a bulk modulus of 32.4 GPa. Each 1% of volume changes a by 0.45%, b by 0.18% and c by 0.36%, and the angles too.", "The r²SCAN+rVV10 gap changes by −31 meV when squeezed and by +33 meV when stretched, so dE/d ln V is 1.62 eV and dE/dP is −49.9 meV per GPa.", "The least direct gap changes by −30 meV when squeezed and by +33 meV when stretched, so its dE/d ln V is 1.58 eV and its dE/dP is −48.8 meV per GPa."]}, "run_times": {"this_property": ["Our DFT code, r²SCAN+rVV10 relaxation in a fixed cell, 11 runs (58 atoms, 80 k-points): from 65 s (6 steps) to 2.0 min (9 steps) on 16 vCPUs (AMD EPYC), summing to 17 min.", "Our DFT code, r²SCAN+rVV10 single point with band energies, 3 runs (58 atoms, 24 k-points, bands at 49 k-points): 19 to 26 s each on 16 vCPUs (AMD EPYC), summing to 65 s.", "Together these used 4.9 vCPU-hours."]}}